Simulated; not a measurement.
{"formula": "Ba2CuGa5", "space_group": "Cmcm", "property": "orbital make-up of the electronic states", "method": {"name": "r²SCAN, with Löwdin's projections of the states", "program": "our DFT code", "known_error": "In our tests on 61 crystals, our DFT code and VASP agreed within 0.05 eV on a centre and 1 point on a share nine times in ten, but another choice of orbitals often changes a share by 10 to 60% of itself, and typically moves a centre by 0.1 eV, or by 0.3 for an early metal's d and 0.7 for a metal's p."}, "notes": ["Our DFT code projects the states on free atoms' orbitals, made orthogonal by Löwdin's method, and our own script averages over energy, so counts and shares are approximate.", "A shell's centre is the mean energy of the middle 80% of its filled states, over all its element's atoms, and its marks are the means around their 10% and 90% points. Its count includes its share of the bonds, so a formally empty shell has one too.", "Energies are from the Fermi level, and states are counted down to −12 eV, or −17 for Ba 5p, Ga 4s and Ga 4p. A shell may have gaps between its marks, so its centre is a mean and needn't be a level. Weight in a distant band can pull a mark far out, and the centre too.", "Densities of states are of both spins, and are converged to about 5%, except beside narrow peaks and in dips. Those at the Fermi level are averaged over about 0.1 eV, so beside a steep edge they take in its tail.", "The rest of the states lies in shells that aren't named, such as most elements' outer s, or in no orbital, as between the atoms. Most metals' empty p shells aren't projected on, so their neighbours' counts and shares take in part of that weight.", "The empty d shell of Ba is projected on for the shares, and not for the counts.", "The d shell of Ba is wide enough to take in part of the neighbours' states, so its weight at the Fermi level can be too high.", "These states are calculated without spin–orbit coupling, which would split Ba 5p."], "caution": "The crystal's structure or ground state is in some doubt; see the notes after the results.", "structure": {"cell": {"a": 4.375, "b": 19.974, "c": 9.136}, "sites": [["Ba", "4a", 0, 0, 0], ["Ba", "4c", 0, 0.2162, 0.25], ["Cu", "4c", 0, 0.5717, 0.25], ["Ga", "4c", 0, 0.4264, 0.25], ["Ga", "8f", 0, 0.1634, 0.6137], ["Ga", "8f", 0, 0.3687, 0.5125]], "relaxed_in": "r²SCAN", "starting_structure": "a calculated one from the Alexandria database"}, "values": {"filled_shells": {"Ba 5p": {"electrons_per_atom": 5.9, "centre_eV": -13.52, "lower_mark_eV": -13.7, "upper_mark_eV": -12.7}, "Cu 3d": {"electrons_per_atom": 9.8, "centre_eV": -2.66, "lower_mark_eV": -2.9, "upper_mark_eV": -2.3}, "Ga 4s": {"electrons_per_atom": 1.2, "centre_eV": -5.94, "lower_mark_eV": -8.9, "upper_mark_eV": -2.2}, "Ga 4p": {"electrons_per_atom": 2.4, "centre_eV": -2.5, "lower_mark_eV": -8.1, "upper_mark_eV": -0.4}}, "states_at_the_fermi_level_per_eV_per_atom": 0.39, "mean_states_per_eV_per_atom_in_ranges_from_the_fermi_level": {"−1.5 to 0 eV": 0.54, "−0.3 to 0 eV": 0.5, "0 to 0.3 eV": 0.33, "0 to 1.5 eV": 0.35}, "shares_at_the_fermi_level_percent": {"Ga 4p": 61, "Ba 5d": 26, "Ga 4s": 4, "Cu 3d": 2, "the rest": 7}, "states_at_the_fermi_level_per_eV_per_atom_of_its_element": {"Ba 5d": 0.41, "Cu 3d": 0.066, "Ga 4s": 0.028, "Ga 4p": 0.38}}, "ground_state": {"method": "r²SCAN", "program": "our DFT code", "energy_above_hull_meV_per_atom": 97, "magnetic_order": "none"}, "notes_on_the_results": {"notes": ["Within 1.5 eV of the Fermi level the density of states, per eV and atom and averaged over about 0.1 eV, is highest (0.69) at −0.80 eV. It stays above half of that from −2.08 to +0.08 eV, which reaches beyond those 1.5 eV. Within 1.5 eV of the Fermi level it is lowest (0.24) at +0.35 eV.", "The remaining notes are on the crystal's structure and ground state.", "The crystal's relaxation moved far from the starting structure."]}, "run_times": {"this_property": ["Our DFT code, r²SCAN single point with density of states, 2 runs (16 atoms, 256 k-points, 1,800-point k-mesh for the density of states): 3.0 min each on 16 vCPUs (Intel Xeon).", "Of these, the runs added for the analysis of the shells (methods run: r²SCAN) used 49 vCPU-minutes.", "Of these, the runs added for the analysis of the Fermi level (methods run: r²SCAN) used 47 vCPU-minutes.", "A calculation may also rest on runs that weren't added for it."]}}